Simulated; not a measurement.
{"formula": "LuSAt", "space_group": "Pmmn", "property": "refractive index and optical absorption", "method": {"name": "r²SCAN+rVV10 by independent particles, moved to HSE06's gap, without excitons, local fields, phonons or spin–orbit coupling", "program": "dft", "known_error": "In our tests on 54 crystals with direct gaps over 1.2 eV, it missed the refractive index measured below the gap by 3% on average, while Abbe numbers were about a quarter too high, and absorption near the edge was often only half the measured."}, "notes": ["Local fields would lower the index and the absorption most for light polarised perpendicular to its layers. In our tests on four layered semiconductors, that index less the one within the layers was 0.2 to 0.6 too high, so a large birefringence may be half the real one, and a small one many times too small or of the wrong sign. If p, d or f levels of At form a band edge, spin–orbit coupling mixes them, which can brighten a weak or forbidden transition, though not one that parity forbids, and can shrink the spread between polarisations.", "The onsets share the error of HSE06's gap. We have no test against measurement on compounds of Po or At, and in our tests on 56 of Tl, Pb or Bi, HSE06 without spin–orbit coupling missed the measured gap by 0.5 eV on average, and was usually too wide.", "The remaining notes are on the crystal's structure and ground state.", "Nearly all the compounds of At from which the hull is built are copies of like elements' compounds, so a missing competing phase is likelier than usual.", "Spin–orbit coupling, left out unless a result names it, is strong in At. In our r²SCAN tests it raised four astatides' formation energies by 0.2 eV per At atom, lowered KAtF₄'s by as much, and narrowed the astatides' gaps by up to 0.9 eV.", "The gap in r²SCAN+rVV10 is typically 20 to 30% too narrow, by our tests.", "With spin–orbit coupling a gap in r²SCAN+rVV10 is usually too narrow, so it needn't be nearer the real one than the gap without."], "caution": "Some of these results are doubtful; see the notes after them.", "structure": {"origin_choice": 2, "cell": {"a": 4.101, "b": 5.232, "c": 9.382}, "sites": [["Lu", "2a", 0.25, 0.25, 0.113], ["S", "2b", 0.25, 0.75, 0.0705], ["At", "2b", 0.25, 0.75, 0.6445]], "relaxed_in": "r²SCAN+rVV10", "starting_structure": "a guess, made by putting other elements into another crystal's structure, with its cell estimated from like compounds, by learned potentials and a fit to DFT's volumes"}, "values": {"refractive_index_at_long_wavelengths": 2.3, "electronic_permittivity": 5.29, "refractive_index_at_589_nm": 2.44, "refractive_index_at_589_nm_by_polarisation": {"along a": 2.55, "along b": 2.36, "along c": 2.39}, "birefringence_at_long_wavelengths": 0.147, "birefringence_at_589_nm": 0.186, "abbe_number": 12, "onset_of_direct_absorption_at_1_per_μm_eV": 3.3, "onset_above_band_gap_eV": 0.32, "onset_of_direct_absorption_at_10_per_μm_eV": 3.61, "direct_absorption_at_589_nm_per_μm": 0, "efficiency_of_an_ideal_solar_cell_0.5_μm_thick_by_direct_absorption_percent": 2.4}, "ground_state": {"method": "r²SCAN+rVV10", "program": "dft", "energy_above_hull_meV_per_atom": 0, "magnetic_order": "none"}, "notes_on_the_results": {"notes": ["Every transition is moved up by 0.51 eV, which makes the least direct gap 2.98 eV, as in HSE06. That is also its band gap.", "The transition across r²SCAN+rVV10's least direct gap, at Γ, is forbidden or nearly so: its Kane energy 2|p|²/m is under 0.01 eV. The first transition at that point whose mean Kane energy is 1 eV or more lies 0.72 eV higher.", "Direct absorption that is under 1 per μm, but can still matter in a thick piece, begins at the least direct gap of 2.98 eV.", "Some polarisation reaches 1 per μm at 3.20 eV, and at 3.52 eV all of them do, a spread of 0.33 eV. By axis, it is first reached at 3.20 eV along a, 3.31 eV along b and 3.52 eV along c.", "Up to 10 eV, the mean ε₂, smoothed by 0.1 eV, has peaks of 5.5 at 4.7 eV, 6.6 at 5.8 eV and 7.1 at 7.7 eV.", "Sunlight (AM1.5G) offers 1.9 mA/cm² above the band gap of 2.98 eV, of which a film 500 nm thick on a mirror, with no reflection at its front, absorbs 1.0. With only the radiative loss of a perfect absorber with that gap, a film's efficiency would be 2.4%.", "Spin–orbit coupling, which is left out, narrows the least direct gap by 0.62 eV, and may move the onsets by as much. The Abbe number would be lower, with the edge so near to blue light. A solar cell's efficiency could be far from this one."]}, "run_times": {"this_property": ["HSE06 single point with band energies (6 atoms, 64 k-points, bands at 2 k-points): 26 s on 16 vCPUs (Intel Xeon).", "r²SCAN+rVV10 single point with independent-particle optics, 2 runs (6 atoms, 80 k-points): 33 s (1 k-point for the optics, 23 empty bands) and 5.5 min (46 empty bands, k·p interpolation between the k-points) on 4 vCPUs (Intel Xeon).", "Together these used 31 vCPU-minutes."]}}